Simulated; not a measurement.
{"material": "monolayer SnO on W(110)", "family": "contacts to monolayer semiconductors", "design": {"channel": "SnO", "contact": "W", "face": null}, "system": "monolayer SnO on W(110)", "channel": "SnO", "contact": "W", "contact_structure": "bcc", "contact_face": "(110)", "method": "One unstrained sheet on a slab of the contact, relaxed in r²SCAN+rVV10 by our DFT code, with 0.1 eV of Gaussian smearing, from a structure that the learned potential PET-MAD had chosen and relaxed. The free sheet's HSE06 band edges, with spin–orbit shifts from r²SCAN in VASP, are placed by the electrostatic potential at the sheet's innermost atoms. The values are the cells' weighted mean.", "check_against_measurements": {"summary": "Against published spectra of 18 monolayers on clean conductors (such as those of Bruix et al.), hole barriers were 0.20 eV off (root mean square, and 0.64 at worst), and the change from one channel to another 0.13 eV off, while three monolayer transistors' electron barriers (Xing et al. and Liu et al.) were 0.16 to 0.63 eV under the calculated ones. The change from one contact to another is much less sure: in those spectra it was 0.23 eV off, no better than predicting no change (0.20), and in devices, mostly of thicker flakes that were calculated as one sheet, it was 0.34 eV off against 0.42, a gain that rests on one laboratory's series, with only 5 of 14 large calculated changes measured at half their size or more. One more measured contact gave no result, as its relaxation didn't settle. A later comparison, with one spectrum each of MoSSe, WSSe, PtTe₂, phosphorene, arsenene and PbI₂ (such as that of Sakano et al.), was worse: their hole barriers were 0.38 eV off (0.73 for phosphorene), and a change of channel 0.41 eV, against 0.73 for predicting none. Beyond those, only the dichalcogenides of Mo and W, PtSe₂, InSe and GaSe were compared. The other properties, the metallic compounds and most of the other contacts weren't.", "properties": {"electron barrier": {"bar": "missed, with an error of 0.23 eV in a change of contact in spectra, against 0.20 for predicting no change, though it met the bar in devices and, over all the spectra, for a change of channel", "least_change_taken_as_resolved": "0.45 eV"}, "hole barrier": {"bar": "missed, with an error of 0.23 eV in a change of contact in spectra, against 0.20 for predicting no change, though it met the bar in devices and, over all the spectra, for a change of channel", "least_change_taken_as_resolved": "0.45 eV"}}, "failed": {"a barrier's change between two contacts, against spectra": "an error in a change of 0.23 eV, against a bar of 0.40 and 0.20 for predicting no change, though it beat that against devices"}}, "limits": "This is an ideal, clean and static contact to an undoped sheet, unlike a metal that is evaporated straight onto one. The free sheet's edges are moved rigidly, which leaves out the contact's screening of the gap and the mixing of their states. Barriers read from transistors can be far lower. Only pure Fe, Co and Ni have spin, and no charge density wave is looked for, though a contact's free top layer can relax into one. The sheet can shift one thin slab's work function by up to about 0.3 eV.", "caution": "Some of these results are doubtful; see the notes after them.", "definitions": "The electron barrier is the sheet's conduction edge less the Fermi level, and the hole barrier the Fermi level less its valence edge. The spacing is between the two facing planes of atoms. The work of separation parts the two without letting either relax.", "free_sheet": {"structure": "litharge type", "lattice_A": [3.755, 3.755], "ionisation_energy_eV": 6.131, "electron_affinity_eV": 2.143}, "values": {"electron_barrier_eV": 1.793, "hole_barrier_eV": 2.195, "work_function_of_slab_underside_eV": 5.005, "vacuum_level_change_on_adding_sheet_eV": -1.008, "rigid_work_of_separation_J_per_m2": 1.814, "spacing_between_outer_planes_A": 2.583}, "cells": [{"contact_thickness": "4 planes", "contact_strains": [0.0156, -0.0177], "area_A2": 70.5, "weight": 0.5, "values": {"electron_barrier_eV": 1.792, "hole_barrier_eV": 2.196, "work_function_of_slab_underside_eV": 5.009, "vacuum_level_change_on_adding_sheet_eV": -1.007, "rigid_work_of_separation_J_per_m2": 1.804, "spacing_between_outer_planes_A": 2.575}, "largest_force_eV_per_A": 0.037, "structure_from_learned_potential": {"cell_A": [[3.755, 3.755, 0.0], [-11.265, 7.51, 0.0], [0.0, 0.0, 25.549]], "symbols": ["Sn", "Sn", "O", "O", "Sn", "Sn", "O", "O", "Sn", "Sn", "O", "O", "Sn", "Sn", "O", "O", "Sn", "Sn", "O", "O", "W", "W", "W", "W", "W", "W", "W", "W", "W", "W", "W", "W", "W", "W", "W", "W", "W", "W", "W", "W", "W", "W", "W", "W", "W", "W", "W", "W", "W", "W", "W", "W", "W", "W", "W", "W", "W", "W", "W", "W"], "positions_A": [[-13.854, 15.321, 18.549], [-11.956, 17.163, 16.228], [-13.903, 17.126, 17.219], [-11.922, 15.379, 17.456], [-10.141, 11.492, 18.408], [-8.274, 13.373, 16.018], [-10.083, 13.432, 17.299], [-8.322, 11.441, 17.165], [-10.009, 15.292, 18.508], [-8.215, 17.227, 16.202], [-10.02, 17.232, 17.406], [-8.213, 15.31, 17.181], [-6.44, 7.67, 18.545], [-4.577, 9.58, 16.223], [-6.521, 9.514, 17.405], [-4.515, 7.739, 17.395], [-6.525, 11.454, 18.497], [-4.564, 13.271, 16.191], [-6.451, 13.315, 17.287], [-4.616, 11.37, 17.444], [0.747, 2.638, 13.607], [0.017, 0.024, 13.608], [-1.524, 4.11, 13.609], [-2.256, 1.492, 13.606], [-3.767, 5.63, 13.64], [-4.531, 2.996, 13.636], [-6.019, 7.134, 13.584], [-6.754, 4.51, 13.581], [-8.241, 8.646, 13.638], [-9.003, 6.012, 13.638], [2.253, 3.192, 11.403], [-9.763, 8.073, 11.403], [0.0, 4.694, 11.403], [-0.751, 2.065, 11.403], [-2.253, 6.196, 11.403], [-3.004, 3.567, 11.403], [-4.506, 7.698, 11.403], [-5.257, 5.069, 11.403], [-6.759, 9.199, 11.403], [-7.51, 6.571, 11.403], [3.755, 3.755, 9.162], [-8.261, 8.636, 9.162], [1.502, 5.257, 9.162], [0.751, 2.628, 9.162], [-0.751, 6.759, 9.162], [-1.502, 4.13, 9.162], [-3.004, 8.261, 9.162], [-3.755, 5.632, 9.162], [-5.257, 9.763, 9.162], [-6.008, 7.134, 9.162], [-9.763, 8.073, 7.0], [-6.759, 9.199, 7.0], [-0.751, 2.065, 7.0], [2.253, 3.192, 7.0], [-3.004, 3.567, 7.0], [0.0, 4.694, 7.0], [-5.257, 5.069, 7.0], [-2.253, 6.196, 7.0], [-7.51, 6.571, 7.0], [-4.506, 7.698, 7.0]]}, "structure_after_dft": {"cell_A": [[3.755, 3.755, 0.0], [-11.265, 7.51, 0.0], [0.0, 0.0, 25.549]], "symbols": ["Sn", "Sn", "O", "O", "Sn", "Sn", "O", "O", "Sn", "Sn", "O", "O", "Sn", "Sn", "O", "O", "Sn", "Sn", "O", "O", "W", "W", "W", "W", "W", "W", "W", "W", "W", "W", "W", "W", "W", "W", "W", "W", "W", "W", "W", "W", "W", "W", "W", "W", "W", "W", "W", "W", "W", "W", "W", "W", "W", "W", "W", "W", "W", "W", "W", "W"], "positions_A": [[-13.833, 15.347, 18.567], [-11.893, 17.15, 16.245], [-13.893, 17.1, 17.188], [-11.853, 15.413, 17.525], [-10.108, 11.501, 18.397], [-8.235, 13.373, 15.978], [-9.984, 13.47, 17.308], [-8.317, 11.375, 17.136], [-9.916, 15.329, 18.531], [-8.146, 17.304, 16.227], [-9.96, 17.276, 17.443], [-8.156, 15.381, 17.182], [-6.453, 7.597, 18.566], [-4.631, 9.547, 16.241], [-6.579, 9.426, 17.451], [-4.512, 7.718, 17.425], [-6.588, 11.388, 18.529], [-4.612, 13.173, 16.22], [-6.48, 13.278, 17.348], [-4.67, 11.273, 17.516], [0.758, 2.632, 13.609], [-0.005, 0.017, 13.597], [-1.501, 4.115, 13.601], [-2.27, 1.494, 13.597], [-3.788, 5.624, 13.626], [-4.524, 2.998, 13.635], [-6.005, 7.14, 13.57], [-6.762, 4.5, 13.571], [-8.245, 8.642, 13.64], [-8.979, 6.018, 13.622], [2.253, 3.192, 11.398], [-9.763, 8.073, 11.398], [0.0, 4.694, 11.398], [-0.751, 2.065, 11.398], [-2.253, 6.196, 11.398], [-3.004, 3.567, 11.398], [-4.506, 7.698, 11.398], [-5.257, 5.069, 11.398], [-6.759, 9.199, 11.398], [-7.51, 6.571, 11.398], [3.755, 3.755, 9.156], [-8.261, 8.636, 9.156], [1.502, 5.257, 9.156], [0.751, 2.628, 9.156], [-0.751, 6.759, 9.156], [-1.502, 4.13, 9.156], [-3.004, 8.261, 9.156], [-3.755, 5.632, 9.156], [-5.257, 9.763, 9.156], [-6.008, 7.134, 9.156], [-9.763, 8.073, 6.984], [-6.759, 9.199, 6.984], [-0.751, 2.065, 6.984], [2.253, 3.192, 6.984], [-3.004, 3.567, 6.984], [0.0, 4.694, 6.984], [-5.257, 5.069, 6.984], [-2.253, 6.196, 6.984], [-7.51, 6.571, 6.984], [-4.506, 7.698, 6.984]]}}, {"contact_thickness": "5 planes", "contact_strains": [0.0156, -0.0177], "area_A2": 70.5, "weight": 0.5, "values": {"electron_barrier_eV": 1.793, "hole_barrier_eV": 2.195, "work_function_of_slab_underside_eV": 5.001, "vacuum_level_change_on_adding_sheet_eV": -1.01, "rigid_work_of_separation_J_per_m2": 1.824, "spacing_between_outer_planes_A": 2.59}, "largest_force_eV_per_A": 0.034, "structure_from_learned_potential": {"cell_A": [[3.755, 3.755, 0.0], [-11.265, 7.51, 0.0], [0.0, 0.0, 27.8]], "symbols": ["Sn", "Sn", "O", "O", "Sn", "Sn", "O", "O", "Sn", "Sn", "O", "O", "Sn", "Sn", "O", "O", "Sn", "Sn", "O", "O", "W", "W", "W", "W", "W", "W", "W", "W", "W", "W", "W", "W", "W", "W", "W", "W", "W", "W", "W", "W", "W", "W", "W", "W", "W", "W", "W", "W", "W", "W", "W", "W", "W", "W", "W", "W", "W", "W", "W", "W", "W", "W", "W", "W", "W", "W", "W", "W", "W", "W"], "positions_A": [[-13.85, 15.328, 20.8], [-11.951, 17.17, 18.48], [-13.898, 17.13, 19.466], [-11.917, 15.384, 19.708], [-10.138, 11.499, 20.659], [-8.27, 13.38, 18.269], [-10.077, 13.44, 19.553], [-8.318, 11.447, 19.414], [-10.004, 15.301, 20.759], [-8.209, 17.237, 18.454], [-10.016, 17.239, 19.657], [-8.208, 15.319, 19.43], [-6.438, 7.672, 20.797], [-4.576, 9.584, 18.475], [-6.521, 9.518, 19.66], [-4.513, 7.744, 19.649], [-6.523, 11.46, 20.75], [-4.561, 13.276, 18.443], [-6.446, 13.321, 19.539], [-4.614, 11.372, 19.699], [0.748, 2.638, 15.858], [0.018, 0.024, 15.859], [-1.525, 4.11, 15.859], [-2.257, 1.491, 15.857], [-3.767, 5.63, 15.891], [-4.531, 2.995, 15.887], [-6.018, 7.136, 15.834], [-6.753, 4.51, 15.831], [-8.24, 8.647, 15.889], [-9.001, 6.013, 15.89], [2.253, 3.192, 13.655], [-9.763, 8.073, 13.655], [0.0, 4.694, 13.655], [-0.751, 2.065, 13.655], [-2.253, 6.196, 13.655], [-3.004, 3.567, 13.655], [-4.506, 7.698, 13.655], [-5.257, 5.069, 13.655], [-6.759, 9.199, 13.655], [-7.51, 6.571, 13.655], [3.755, 3.755, 11.404], [-8.261, 8.636, 11.404], [1.502, 5.257, 11.404], [0.751, 2.628, 11.404], [-0.751, 6.759, 11.404], [-1.502, 4.13, 11.404], [-3.004, 8.261, 11.404], [-3.755, 5.632, 11.404], [-5.257, 9.763, 11.404], [-6.008, 7.134, 11.404], [-9.763, 8.073, 9.161], [-6.759, 9.199, 9.161], [-0.751, 2.065, 9.161], [2.253, 3.192, 9.161], [-3.004, 3.567, 9.161], [0.0, 4.694, 9.161], [-5.257, 5.069, 9.161], [-2.253, 6.196, 9.161], [-7.51, 6.571, 9.161], [-4.506, 7.698, 9.161], [-8.261, 8.636, 7.0], [-9.012, 6.008, 7.0], [0.751, 2.628, 7.0], [0.0, 0.0, 7.0], [-1.502, 4.13, 7.0], [-2.253, 1.502, 7.0], [-3.755, 5.632, 7.0], [-4.506, 3.004, 7.0], [-6.008, 7.134, 7.0], [-6.759, 4.506, 7.0]]}, "structure_after_dft": {"cell_A": [[3.755, 3.755, 0.0], [-11.265, 7.51, 0.0], [0.0, 0.0, 27.8]], "symbols": ["Sn", "Sn", "O", "O", "Sn", "Sn", "O", "O", "Sn", "Sn", "O", "O", "Sn", "Sn", "O", "O", "Sn", "Sn", "O", "O", "W", "W", "W", "W", "W", "W", "W", "W", "W", "W", "W", "W", "W", "W", "W", "W", "W", "W", "W", "W", "W", "W", "W", "W", "W", "W", "W", "W", "W", "W", "W", "W", "W", "W", "W", "W", "W", "W", "W", "W", "W", "W", "W", "W", "W", "W", "W", "W", "W", "W"], "positions_A": [[-13.759, 15.332, 20.814], [-11.813, 17.136, 18.499], [-13.794, 17.07, 19.437], [-11.764, 15.359, 19.794], [-9.851, 11.64, 20.672], [-7.998, 13.481, 18.272], [-9.743, 13.603, 19.47], [-8.094, 11.51, 19.306], [-9.779, 15.375, 20.789], [-8.022, 17.35, 18.482], [-9.92, 17.26, 19.67], [-7.926, 15.545, 19.567], [-6.372, 7.589, 20.812], [-4.544, 9.533, 18.474], [-6.521, 9.432, 19.722], [-4.446, 7.722, 19.667], [-6.427, 11.424, 20.788], [-4.484, 13.23, 18.467], [-6.218, 13.391, 19.734], [-4.564, 11.229, 19.75], [0.728, 2.621, 15.883], [-0.006, 0.01, 15.823], [-1.521, 4.118, 15.826], [-2.29, 1.487, 15.813], [-3.786, 5.626, 15.87], [-4.522, 2.995, 15.883], [-6.002, 7.135, 15.809], [-6.757, 4.502, 15.814], [-8.243, 8.642, 15.893], [-8.975, 6.021, 15.871], [2.253, 3.192, 13.64], [-9.763, 8.073, 13.64], [0.0, 4.694, 13.64], [-0.751, 2.065, 13.64], [-2.253, 6.196, 13.64], [-3.004, 3.567, 13.64], [-4.506, 7.698, 13.64], [-5.257, 5.069, 13.64], [-6.759, 9.199, 13.64], [-7.51, 6.571, 13.64], [3.755, 3.755, 11.404], [-8.261, 8.636, 11.404], [1.502, 5.257, 11.404], [0.751, 2.628, 11.404], [-0.751, 6.759, 11.404], [-1.502, 4.13, 11.404], [-3.004, 8.261, 11.404], [-3.755, 5.632, 11.404], [-5.257, 9.763, 11.404], [-6.008, 7.134, 11.404], [-9.763, 8.073, 9.159], [-6.759, 9.199, 9.159], [-0.751, 2.065, 9.159], [2.253, 3.192, 9.159], [-3.004, 3.567, 9.159], [0.0, 4.694, 9.159], [-5.257, 5.069, 9.159], [-2.253, 6.196, 9.159], [-7.51, 6.571, 9.159], [-4.506, 7.698, 9.159], [-8.261, 8.636, 6.989], [-9.012, 6.008, 6.989], [0.751, 2.628, 6.989], [0.0, 0.0, 6.989], [-1.502, 4.13, 6.989], [-2.253, 1.502, 6.989], [-3.755, 5.632, 6.989], [-4.506, 3.004, 6.989], [-6.008, 7.134, 6.989], [-6.759, 4.506, 6.989]]}}], "notes_on_the_results": {"notes": ["a bond in the sheet has changed by over 10%, so the barriers only say where the free sheet's edges would lie"]}, "run_times": ["starting structure from the learned potential PET-MAD, 2 runs (60 to 70 atoms): 55 to 65 s each on 16 vCPUs (AMD EPYC).", "r²SCAN+rVV10 relaxation in our DFT code, 2 runs (60 to 70 atoms): 333 to 807 s each on 16 vCPUs (AMD EPYC).", "r²SCAN+rVV10 single point in our DFT code (60 atoms): 271 s on 16 vCPUs (AMD EPYC).", "r²SCAN+rVV10 single points on the whole and its two parts in our DFT code, 2 runs (60 to 70 atoms): 155 to 201 s each on 16 vCPUs (AMD EPYC).", "r²SCAN+rVV10 single point in our DFT code (70 atoms): 146 s on 60 vCPUs (AMD EPYC)."]}